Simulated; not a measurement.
{"series": "One layer on WSiGeN₄ (N–Si–N–W–N–Ge–N from the bottom), parallel, on a common lattice", "what_changes": "the upper layer", "about": "These values are gathered from the members' own records, and the series may have further members that aren't given here. A pair of members is compared in the methods that have both. The methods disagree on it if two put it in opposite orders, each by more than any stated margin, and it's otherwise too close to tell if one is within that margin. Signs are counted likewise. A percentage is null where the mean size is within the margin. Agreement between methods doesn't show that they're right.", "quantities": [{"quantity": "the size of the change in the potential's step between the two hollow stackings, in mV", "methods_and_checks": ["Plane-wave PAW DFT in VASP, for free-standing layers with static nuclei, each in its method's own structure. Any values in HSE06 or the RPA are instead single points on the r²SCAN+rVV10 structures. Each layer's type of structure is assumed, and it may never have been made in that form. r²SCAN+rVV10's steps are 10% off measured ones in bilayers and 20% in thicker stacks, for BN and dichalcogenides. It puts MoS₂'s above those of WS₂, MoSe₂ and WSe₂, where the one study of all four puts it lowest. Barriers, binding energies and gaps weren't checked against measurements, and the one wall's width that was is 51% too large. "], "members": [{"member": "WSiGeN₄ (N–Ge–N–W–N–Si–N from the bottom)", "r²SCAN+rVV10": 183.8, "LDA": 185.1, "HSE06-D3(BJ)": 184.1}, {"member": "WSiGeN₄ (N–Si–N–W–N–Ge–N from the bottom)", "r²SCAN+rVV10": 248.4, "LDA": 268.6, "HSE06-D3(BJ)": 245.8}], "agreement": {"margin": 1.0, "all methods": {"on_each_member's_sign": {"agree": 2, "disagree": 0}, "on_each_pair's_order": {"agree": 1, "disagree": 0}}, "LDA against r²SCAN+rVV10": {"on_each_member's_sign": {"agree": 2, "disagree": 0}, "on_each_pair's_order": {"agree": 1, "disagree": 0}, "mean_difference": 10.8, "mean_absolute_difference_as_percent_of_the_mean_size": 5.0, "mean_absolute_difference_in_changes_between_members_as_percent_of_their_mean_size": 29.3}, "HSE06-D3(BJ) against r²SCAN+rVV10": {"on_each_member's_sign": {"agree": 2, "disagree": 0}, "on_each_pair's_order": {"agree": 1, "disagree": 0}, "mean_difference": -1.15, "mean_absolute_difference_as_percent_of_the_mean_size": 0.7, "mean_absolute_difference_in_changes_between_members_as_percent_of_their_mean_size": 4.5}}}, {"quantity": "the barrier to sliding out of the lower hollow, in meV per cell"}, {"quantity": "the binding energy, in meV/Å²"}, {"quantity": "the spacing in the lower hollow, in Å", "methods_and_checks": ["Plane-wave PAW DFT in VASP, for free-standing layers with static nuclei, each in its method's own structure. Any values in HSE06 or the RPA are instead single points on the r²SCAN+rVV10 structures. Each layer's type of structure is assumed, and it may never have been made in that form. r²SCAN+rVV10's steps are 10% off measured ones in bilayers and 20% in thicker stacks, for BN and dichalcogenides. It puts MoS₂'s above those of WS₂, MoSe₂ and WSe₂, where the one study of all four puts it lowest. Barriers, binding energies and gaps weren't checked against measurements, and the one wall's width that was is 51% too large. "], "members": [{"member": "WSiGeN₄ (N–Ge–N–W–N–Si–N from the bottom)", "r²SCAN+rVV10": 2.853, "LDA": 2.861}, {"member": "WSiGeN₄ (N–Si–N–W–N–Ge–N from the bottom)", "r²SCAN+rVV10": 2.909, "LDA": 2.893}], "agreement": {"margin": 0.005, "all methods": {"on_each_member's_sign": {"agree": 2, "disagree": 0}, "on_each_pair's_order": {"agree": 1, "disagree": 0}}, "LDA against r²SCAN+rVV10": {"on_each_member's_sign": {"agree": 2, "disagree": 0}, "on_each_pair's_order": {"agree": 1, "disagree": 0}, "mean_difference": -0.004, "mean_absolute_difference_as_percent_of_the_mean_size": 0.4, "mean_absolute_difference_in_changes_between_members_as_percent_of_their_mean_size": 42.9}}}, {"quantity": "the gap in the hollow that is lower in r²SCAN+rVV10, in eV", "methods_and_checks": ["Plane-wave PAW DFT in VASP, for free-standing layers with static nuclei, each in its method's own structure. Any values in HSE06 or the RPA are instead single points on the r²SCAN+rVV10 structures. Each layer's type of structure is assumed, and it may never have been made in that form. r²SCAN+rVV10's steps are 10% off measured ones in bilayers and 20% in thicker stacks, for BN and dichalcogenides. It puts MoS₂'s above those of WS₂, MoSe₂ and WSe₂, where the one study of all four puts it lowest. Barriers, binding energies and gaps weren't checked against measurements, and the one wall's width that was is 51% too large. "], "members": [{"member": "WSiGeN₄ (N–Ge–N–W–N–Si–N from the bottom)", "r²SCAN+rVV10": 1.635, "LDA": 1.47, "HSE06": 2.055}, {"member": "WSiGeN₄ (N–Si–N–W–N–Ge–N from the bottom)", "r²SCAN+rVV10": 1.159, "LDA": 0.988, "HSE06": 1.56}], "agreement": {"margin": 0.02, "all methods": {"on_each_member's_sign": {"agree": 2, "disagree": 0}, "on_each_pair's_order": {"agree": 1, "disagree": 0}}, "LDA against r²SCAN+rVV10": {"on_each_member's_sign": {"agree": 2, "disagree": 0}, "on_each_pair's_order": {"agree": 1, "disagree": 0}, "mean_difference": -0.168, "mean_absolute_difference_as_percent_of_the_mean_size": 12.0, "mean_absolute_difference_in_changes_between_members_as_percent_of_their_mean_size": 1.3}, "HSE06 against r²SCAN+rVV10": {"on_each_member's_sign": {"agree": 2, "disagree": 0}, "on_each_pair's_order": {"agree": 1, "disagree": 0}, "mean_difference": 0.411, "mean_absolute_difference_as_percent_of_the_mean_size": 29.4, "mean_absolute_difference_in_changes_between_members_as_percent_of_their_mean_size": 4.0}}}]}